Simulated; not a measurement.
{"formula": "Ag2In2TeSe3", "space_group": "C2", "property": "point defect", "of": {"defect": "In on Ag's site"}, "method": {"name": "HSE06 supercell at one k-point, with the atoms held where r²SCAN+rVV10 left them after a search in PBEsol, and corrected for its size", "program": "VASP 6.6.1, with our DFT code for the band gap and the permittivities, and pydefect 0.10.1 for the correction"}, "notes": ["Charges from +2 to 0 were calculated, in a supercell of 48 atoms whose images lie 11.5 Å apart. There, at one mean-value k-point, away from Γ, VASP relaxed twelve defect structures with PBEsol, and then, with r²SCAN+rVV10, the best at each charge that the defect held. A relaxation stops, often at its first step in the second functional, once it is predicted to gain under 4 meV more in the first or 8 meV in the second, and that gain is counted. One that runs out of steps may have up to 50 meV left. The size correction (after Kumagai and Oba) uses a static permittivity of 10.2 to 10.9 by axis, from our DFT code's perturbation theory with r²SCAN. That functional gives this crystal a direct gap of only 0.44 eV, so the permittivity is a rough one, from a coarse k-mesh that avoids the points of high symmetry.", "Only the nearest neighbours are listed, so longer bonds may be left out.", "A shallow level's depth isn't the hybrid's own, since the model takes its mass and permittivity from the study in r²SCAN.", "The remaining notes are on the crystal's structure and ground state.", "r²SCAN+rVV10 puts Cu's and Ag's filled d levels too high, so such a compound's gap is typically 0.6 to 1.1 eV too narrow, and can close."], "caution": "Some of these results are doubtful; see the notes after them.", "values": {"host_band_gap_eV": 0.93, "stable_charges": [2, 1, 0], "further_charges_may_be_stable": true, "transition_levels": [{"charges": "+2/+1", "above_valence_band_eV": 0.88, "below_conduction_band_eV": 0.04, "kind": "shallow donor"}, {"charges": "+1/0", "above_valence_band_eV": 0.92, "below_conduction_band_eV": 0.01, "kind": "shallow donor"}]}, "structure": {"cell": {"a": 13.485, "b": 6.165, "c": 6.248, "beta": 116.81}, "sites": [["Ag", "4c", 0.1331, 0, 0.8679], ["In", "4c", 0.1272, 0.5196, 0.3848], ["Te", "2a", 0, 0.2526, 0], ["Se", "2b", 0, 0.7603, 0.5], ["Se", "4c", 0.2507, 0.2659, 0.7412]], "relaxed_in": "r²SCAN+rVV10", "starting_structure": "a calculated one from the Open Quantum Materials Database"}, "ground_state": {"method": "r²SCAN+rVV10", "program": "our DFT code", "energy_above_hull_meV_per_atom": 8, "magnetic_order": "none"}, "notes_on_the_results": {"notes": ["VASP then ran HSE06 on three of the defect's structures and on the perfect cell, with the atoms held. Those are the states that were stable in r²SCAN or might become so, and the hybrid hasn't tested any other charge. The valence-band top is the perfect cell's highest level, moved by r²SCAN's step from its k-point to the true top, and the gap of 0.9 eV is HSE06's by our DFT code. These values leave out spin–orbit coupling, which narrows the ground state's gap by 0.08 eV.", "As the Fermi level rises through the gap, the defect's charge goes from +2 to +1, then 0. (+2/+1) is shallow: no deeper state of its electron was found, and a hydrogen-like model with a calculated band mass of 0.09 free-electron masses binds it by roughly 0.045 eV. (+1/0) is shallow: no deeper state of its electron was found, and a hydrogen-like model with a calculated band mass of 0.09 free-electron masses binds it by roughly 0.011 eV. No negative state was found to be stable in the gap.", "Counting from the valence-band top, the study from r²SCAN+rVV10's energies, in the same gap, has (+2/+1) shallow, about 0.045 eV from the conduction-band bottom by a hydrogen-like model; (+1/0) at 0.89 eV.", "At a charge of +2, it has 3 Se at 2.63 Å and 1 Te at 2.77 Å, where Ag had 3 Se at 2.64 Å and 1 Te at 2.77 Å.", "No run was made at a negative charge, since the search stops where PBEsol shows no level of the defect's own for more electrons, so such a state isn't ruled out."], "on_the_method": {"known_error": "This sort of defect wasn't checked systematically, but donors' levels deeper than 0.1 eV were 0.3 eV from measured ones on average, and anion vacancies' 0.5 eV."}}, "run_times": {"this_property": ["Our DFT code, r²SCAN single point, 2 runs (8 atoms): 10 s (36 k-points) and 22 s (180 k-points) on 4 vCPUs (AMD EPYC).", "Our DFT code, r²SCAN single point with band energies (8 atoms, 96 k-points, bands at 180 k-points): 14 s on 16 vCPUs (AMD EPYC).", "Our DFT code, r²SCAN single point with band energies, 3 runs (8 atoms, 96 k-points): from 13 s (bands at 6 k-points) to 16 s (bands at 15 k-points) on 4 vCPUs (AMD EPYC), summing to 43 s.", "Our DFT code, HSE06 single point with band energies (8 atoms, 75 k-points, bands at 1 k-point): 2.5 min on 16 vCPUs (AMD EPYC).", "Our DFT code, HSE06 single point (8 atoms, 75 k-points): 1.9 min on 16 vCPUs (AMD EPYC).", "Our DFT code, r²SCAN single point with band energies (8 atoms, 75 k-points, bands at 4 k-points): 13 s on 4 vCPUs (AMD EPYC).", "Our DFT code, r²SCAN DFPT permittivity and Born charges with their ground state (8 atoms, 32 k-points): 1.9 min on 16 vCPUs (AMD EPYC).", "Our DFT code, r²SCAN DFPT Γ-point phonons with their ground state (8 atoms, 32 k-points): 12 min on 16 vCPUs (AMD EPYC).", "pydefect, finite-size charge corrections, 14 runs: 1 to 4 s each on 4 vCPUs, summing to 32 s.", "Its runs, timed or not, include those on the perfect crystal, and the semilocal search for the defect's structures."]}}